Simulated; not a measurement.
{"formula": "Ti6FeGe2", "space_group": "P-62m", "property": "plasma frequency and Fermi velocity", "method": {"name": "r²SCAN", "program": "The DFT code and BoltzTraP2 26.3.1", "known_error": "In our tests on 28 metals, its plasma frequencies missed the measured ones by 13% in the median and were mostly too high, most of all in the magnets Fe and FeSn, at 1.7 and 2.6 times the measured."}, "notes": ["BoltzTraP2 interpolated the bands from 908 irreducible k-points. The sums over the Fermi surface are at 300 K, without spin–orbit coupling, averaged over magnetic domains. The plasma frequency is Drude's, unscreened. All electrons are taken to have one mean free path λ, which isn't calculated. Correlations that make electrons heavier are left out.", "These are the figures of the magnetic order that is given, and can change much with that order.", "The remaining notes are on the crystal's structure and ground state.", "r²SCAN puts the magnetic metals Cr, Fe and Co too low in energy beside many of their compounds, so one that has been made can seem unstable, most of all where that element is among its competing phases."], "caution": "The crystal's structure or ground state is in some doubt; see the notes after the results.", "structure": {"cell": {"a": 7.203, "c": 3.13}, "sites": [["Ti", "3f", 0.4001, 0, 0], ["Ti", "3g", 0.7497, 0, 0.5], ["Fe", "1a", 0, 0, 0], ["Ge", "2d", "1/3", "2/3", 0.5]], "relaxed_in": "r²SCAN", "starting_structure": "a guess, made by putting other elements into a known structure and scaling its cell"}, "values": {"plasma_frequency_eV": 2.08, "rms_fermi_velocity_1e5_m_per_s": 1.87, "resistivity_times_mean_free_path_1e-16_ohm_m2": 23.7, "lowest_plasma_frequency_eV": 1.72, "highest_plasma_frequency_eV": 2.65, "resistivity_times_mean_free_path_along_best_axis_1e-16_ohm_m2": 17.3, "resistivity_times_mean_free_path_along_worst_axis_1e-16_ohm_m2": 29.0}, "ground_state": {"method": "r²SCAN", "program": "dft", "energy_above_hull_meV_per_atom": 47, "magnetic_order": "antiferromagnetic"}, "notes_on_the_results": {"notes": ["The plasma frequency is 1.72 eV in the ab plane and 2.65 along c, with a root mean square of 2.08. On their own k-mesh, these sums have 0.73 states per eV and atom at the Fermi level.", "The resistivity times λ is 29.0 × 10⁻¹⁶ Ω m² in the ab plane and 17.3 along c, with a harmonic mean of 23.7.", "The remaining notes are on the crystal's structure and ground state.", "DFT often gives a metal weak moments that the real one lacks, so this one's may not be real."]}, "run_times": {"this_property": ["r²SCAN single point with band energies, 8 runs (18 atoms, 512 k-points, spin-polarised): from 93 s (bands at 54 k-points) to 3.5 min (bands at 454 k-points) on 16 vCPUs (AMD EPYC), summing to 22 min.", "BoltzTraP2, band interpolation and Boltzmann transport, 4 runs (18 atoms, 26 bands): from 6 s (54 irreducible k-points) to 9 s (908 irreducible k-points) on 4 vCPUs (AMD EPYC), summing to 29 s.", "Together these used 5.8 vCPU-hours."]}}